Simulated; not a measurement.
{"formula": "Fe2AsI8", "space_group": "Cm", "property": "magnetic ground state among collinear orders", "method": {"name": "r²SCAN+U+rVV10 (U = 2.5 eV on Fe)", "program": "dft", "known_error": "On oxides and halides with a U in our tests, it told rightly whether a magnet has a net moment or is an antiferromagnet in 158 of 184, missed measured ordered moments by 0.3 μB on average, and gave an order to 10 of 11 that really have none. Its competing phases and elements may have used any of our builds. Put on one zero, their energies agreed within 0.13 meV per atom in nine of ten, but about one magnetic run in fifty ended in another state."}, "notes": ["The moments are spins alone, and a site's is that within a sphere whose radius is about 0.4 of its atom's shortest bond.", "A label such as Fe2 counts that element's sites, in the structure's order.", "The values with spin–orbit coupling rest on a further run, with no atom moved and the spins started along c. All the others leave it out.", "In our tests on five chlorides and bromides, the gap in r²SCAN with a U was up to 1.5 eV too narrow.", "With spin–orbit coupling a gap in r²SCAN+U+rVV10 is usually too narrow, so it needn't be nearer the real one than the gap without.", "With a U, an order of the d orbitals can distort a crystal far more than it really does."], "caution": "Some of these results are doubtful; see the notes after them.", "structure": {"cell": {"a": 14.559, "b": 8.435, "c": 6.867, "beta": 91.46}, "sites": [["Fe", "2a", 0, 0, 0], ["Fe", "2a", 0.3472, 0, 0.209], ["As", "2a", 0.1683, 0, 0.608], ["I", "2a", 0.0044, 0, 0.3871], ["I", "2a", 0.3502, 0, 0.8349], ["I", "2a", 0.5142, 0, 0.3118], ["I", "2a", 0.8337, 0, 0.8797], ["I", "4b", 0.0994, 0.2361, 0.843], ["I", "4b", 0.2593, 0.2389, 0.3529]], "relaxed_in": "r²SCAN+U+rVV10 (U = 2.5 eV on Fe)", "starting_structure": "a calculated one from the Open Quantum Materials Database"}, "values": {"magnetic_order": "antiferromagnetic", "kind_of_order_is_decided_in_this_method": true, "net_moment_μB_per_formula_unit": 0.0, "site_moments_μB": {"Fe2": [3.8, -3.8], "Fe1": [3.52, -3.52], "I2": [0.11, -0.11], "I3": [0.15, -0.15], "I4": [0.04, -0.04], "I6": [0.11, -0.11], "I5": [0.03, -0.03]}, "with_spin_orbit": {"sizes_of_spin_moments_μB": {"Fe": {"from": 3.52, "to": 3.78}}}, "without_it_on_the_same_k_points": {"sizes_of_spin_moments_μB": {"Fe": {"from": 3.52, "to": 3.8}}}, "list_of_orders": [{"order": "the ground state's order (spins opposed in all of the Fe1–Fe2 pairs at 5.00 Å, none at 5.21 Å and none of the Fe2–Fe2 pairs at 6.87 Å)", "energy_meV_per_magnetic_atom": -10.6}, {"order": "spins opposed in none of the Fe1–Fe2 pairs at 5.00 Å, all at 5.21 Å and all of the Fe2–Fe2 pairs at 6.87 Å", "energy_meV_per_magnetic_atom": -9.6}, {"order": "spins opposed in half of the Fe1–Fe2 pairs at 5.00 Å, all at 5.21 Å and none of the Fe2–Fe2 pairs at 6.87 Å", "energy_meV_per_magnetic_atom": -8.8}, {"order": "parallel spins", "energy_meV_per_magnetic_atom": 0}]}, "ground_state": {"method": "r²SCAN+U+rVV10", "program": "dft", "energy_above_hull_meV_per_atom": 86}, "notes_on_the_results": {"notes": ["By their coarse meshes of k-points, the list's energies can be several meV off.", "The crystal's relaxation began in space group C2/m with 11 atoms in the primitive cell, and didn't keep that symmetry.", "Spins are opposed in all of the Fe1–Fe2 pairs at 5.00 Å and in none at 5.22 Å. The spins form alternating (010) layers, 4.2 Å apart.", "This is the lowest state found from 18 collinear starts. The list's distances and energies, per Fe, are from rougher runs with fewer k-points, on the structure relaxed from parallel spins. With the two compared states relaxed and with the full k-points, this state lies 11.1 meV per Fe below parallel spins. The list leaves out further states, from −7.9 up.", "The electrons with a U may settle in several states, and this is the lowest that a search found in this cell. The orbitals with a U have less symmetry than the starting structure, and the atoms were free to follow. A run that starts from free atoms' orbitals, with high parallel spins, ends instead in another insulating state. That lies 8 meV per atom above the lowest state that a search of the orbitals finds, with both on a starting guess that a learned potential had relaxed and DFT hadn't.", "The ground state's band edges weren't searched for again with spin–orbit coupling, so its gap with that may be too wide."]}}